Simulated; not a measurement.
{"step": "PF2O* → PFO* + F*", "face": "Pt(111)", "about": "Part of a network of reactions for the thermal atomic layer deposition of Pt on itself. The slab was cut from the crystal at rev-vdW-DF2's lattice (a = 3.954 Å), and is 6.8 Å thick, with its lowest 50% of atoms held. In rev-vdW-DF2's tests of this slab with Cl, CO and an adatom, a finer k-mesh than the energies' moved an energy of adsorption by up to 0.02 eV (1.5%), a wider cell (where the site was the same) by 0.03 eV (1.7%), and more held layers by 0.04 eV (2.7%), where the percentages are of those energies' mean size.", "method": "Plane-wave PAW DFT in our DFT code. rev-vdW-DF2 made the structures and vibrations, from starts that learned potentials proposed, and r²SCAN+rVV10, optB88-vdW and RPBE are single points on those structures. optB88-vdW is close kin to rev-vdW-DF2, so their agreement shows little, and RPBE has no dispersion, so it binds large fragments too weakly. A star marks what is adsorbed. Each fragment is alone in its cell on a clean face, where a film that grows is crowded and rough. Energies are electronic, with no zero-point energy unless they say so. The slab is Pt76, with its lowest 38 atoms held, in a cell of 1.29 nm² by 22.5 Å, with a dipole correction. Its k-mesh is 2×2 shifted for structures and 3×3 shifted for energies, which are extrapolated from a Gaussian smearing of 0.2 eV. Each energy had a search for lower electronic states. rev-vdW-DF2's also tested for a magnet, and the other methods have spin only where it found one. Wavenumbers are with the slab held still, so by the reduced mass the stretch of a bond to one of its atoms is too low, by up to about half where that atom is much the lighter. Reactants and products are each at their lowest found, and apart, from runs that aren't among those timed here. Atoms count as bonded within 1.22 times the sum of their covalent radii plus 0.1 Å, and hollows of different stacking aren't told apart.", "search": "The learned potential PET-MAD began 18 scans and 40 guesses with the bonds half made, and refined the lowest, which it also tried at 24 other places. Another learned potential climbed from 32 copies of the lowest tops. DFT tried 3 of the lowest paths, and a lower one may exist. Moves between sites and conformers are taken to be faster than the step. One calculator jumped between all these structures, which is the likely cause of any warning on its trajectory's energy.", "known_errors": ["Against 15 barriers of small molecules on Ru, Rh, Ir and NiAl, derived from measurements (three are those of functionals that match molecular beams, one of them RPBE), the mean absolute error was 0.41 eV (46% of the mean size) in rev-vdW-DF2, 0.50 (55%) in r²SCAN+rVV10, 0.35 (39%) in optB88-vdW and 0.16 (18%) in RPBE. On average rev-vdW-DF2 put the 7 from the gas 0.56 eV (77%) too low, the 5 splittings on the surface 0.29 eV (31%) too low and the 3 recombinations 0.28 eV (22%) too high. In rev-vdW-DF2, 29 differences between them of over 0.2 eV (0.87 on average) were 58% off, and 86% had the right sign. So rev-vdW-DF2 missed our pass mark (0.2 eV and 25%, with differences under 50% off and 85% right in sign). RPBE met it. Trends between faces are barely tested. No measured case had a halogen, a precursor or a large ligand, or was on Mo or a silicide.", "A random 162 steps were searched again on PET-MAD alone, about three times as hard and from another seed. In rev-vdW-DF2 its top was over 0.1 eV lower (about 14% of a typical barrier) in 24, and that much higher in 11. Only 10 of the lower ones were converged saddles that lead to the products, and those were at most 0.5 eV lower.", "As a test of the program alone, VASP made r²SCAN+rVV10 single points on the same structures for 1099 steps of smaller fragments without spin. Its barriers differed from our DFT code's by a mean 0.004 eV (0.6% of their mean size), and by at most 0.03."], "outcome": "The top is a saddle that was converged on DFT's forces, with a negative curvature along its mode. DFT relaxations from its two sides gave the structures before and after it. Those could stop at 0.05 eV/Å, so either may be a shelf and no true minimum.", "top_above_the_reactants_eV": {"rev-vdW-DF2": 1.62, "r²SCAN+rVV10": 1.64, "optB88-vdW": 1.66, "RPBE": 1.74, "range": "0.12 eV, 7% of their mean size (0.04 eV without RPBE)"}, "reaction_energy_eV": {"rev-vdW-DF2": 1.04, "r²SCAN+rVV10": 1.0, "optB88-vdW": 1.09, "RPBE": 1.1, "range": "0.10 eV, 9% of their mean size (0.09 eV without RPBE)", "signs": "agree"}, "rates": {"about": "By transition-state theory, at kT/h over the highest in free energy of the top and the two sides, with no tunnelling, diffusion or count of equivalent paths. Where two fragments meet, a constant is per site, and is to be multiplied by both coverages. The adsorbate's atoms vibrate harmonically on a rigid slab, with imaginary modes and those under 50 cm⁻¹ raised to that, which understates the entropy of what is loosely bound.", "°C": [200, 300, 400], "forward": {"rev-vdW-DF2_zero_point_change_to_the_top_eV": -0.05, "rev-vdW-DF2_prefactor_over_the_top_at_300_°C_per_s": "3.0e+12", "log10_rate_constant_per_s": {"rev-vdW-DF2": [-4.3, -1.4, 0.7], "r²SCAN+rVV10": [-4.6, -1.6, 0.6], "optB88-vdW": [-4.8, -1.8, 0.4], "RPBE": [-5.7, -2.5, -0.2], "range": [1.4, 1.1, 0.9], "range_without_RPBE": [0.5, 0.4, 0.3]}}, "backward": {"rev-vdW-DF2_zero_point_change_to_the_top_eV": -0.01, "rev-vdW-DF2_prefactor_over_the_top_at_300_°C_per_s": "2.1e+12", "log10_rate_constant_per_s": {"rev-vdW-DF2": [6.2, 7.3, 8.0], "r²SCAN+rVV10": [5.5, 6.7, 7.6], "optB88-vdW": [6.3, 7.3, 8.1], "RPBE": [5.5, 6.7, 7.5], "range": [0.8, 0.6, 0.6], "range_without_RPBE": [0.8, 0.6, 0.5]}}}, "in_rev-vdW-DF2": {"apart": {"PF2O*": "O to 1 Pt; P to 1 Pt", "F*": "F to 1 Pt", "PFO*": "O to 1 Pt; P to 3 Pt"}, "along_the_path": {"before": {"eV_against_the_top_on_the_structures_mesh": -1.61, "parting_P2–F3_Å": 1.57, "bonded": "O to 1 Pt; P to 1 Pt"}, "top": {"eV_against_the_top_on_the_structures_mesh": 0.0, "parting_P2–F3_Å": 2.35, "bonded": "O to 1 Pt; P to 3 Pt; F to 1 Pt"}, "after": {"eV_against_the_top_on_the_structures_mesh": -0.55, "parting_P2–F3_Å": 4.33, "bonded": "O to 1 Pt; P to 3 Pt; F to 1 Pt"}}, "at_the_top": {"bonds_to_the_slab_Å": {"O1–Pt(s)": [2.22], "P2–Pt(s)": [2.22, 2.31, 2.75], "F3–Pt(s)": [2.12]}, "own_bonds_Å": {"O1–P2": 1.52, "P2–F4": 1.56}, "bader_charge_e": -0.36, "bader_charges_e": {"O1": -1.25, "P2": 2.24, "F3": -0.57, "F4": -0.78}, "work_function_eV": {"clean": 5.95, "with_it": 6.29}, "d_band_centre_of_the_bonded_atoms_when_clean_eV": -2.18, "largest_move_of_a_slab_atom_Å": 0.22, "wavenumbers_cm-1": "120i 82 117 179 196 215 259 288 394 459 847 1040", "structure_Å": "O1 0.00 0.00 2.15; P2 0.95 -1.12 1.73; F3 -0.64 -2.80 2.16; F4 1.58 -1.75 3.01; Pt(s) -0.46 0.52 0.03; Pt(s) 0.00 -2.52 0.16; Pt(s) 2.37 -0.72 0.08"}}, "run_times": ["a search for a fragment's poses with the learned potential PET-MAD (80 atoms): 479 s on 16 vCPUs (AMD EPYC).", "a search for a step's saddles with the learned potential PET-MAD (80 atoms): 519 s on 16 vCPUs (Intel Xeon).", "rev-vdW-DF2 search for a saddle and its ends in our DFT code, with the learned potential PET-MAD choosing the steps, 2 runs (80 atoms): 490 to 2,704 s each on 16 vCPUs (AMD EPYC, Intel Xeon).", "rev-vdW-DF2 relaxation of a slab in our DFT code (76 atoms): 85 s on 16 vCPUs (Intel Xeon).", "rev-vdW-DF2 single point on a slab in our DFT code, with a search for lower electronic states, 3 runs (76 to 80 atoms): 46 to 742 s each on 16 vCPUs (AMD EPYC, Intel Xeon).", "r²SCAN+rVV10 single point on a slab in our DFT code, with a search for lower electronic states, 2 runs (76 to 80 atoms): 208 to 290 s each on 16 vCPUs (AMD EPYC, Intel Xeon).", "optB88-vdW single point on a slab in our DFT code, with a search for lower electronic states, 2 runs (76 to 80 atoms): 71 to 153 s each on 16 vCPUs (AMD EPYC, Intel Xeon).", "RPBE single point on a slab in our DFT code, with a search for lower electronic states, 2 runs (76 to 80 atoms): 78 to 127 s each on 16 vCPUs (AMD EPYC, Intel Xeon).", "searches for saddles and their ends with a learned potential, and not DFT (80 atoms): 12 s on one shared H100.", "rev-vdW-DF2 force constants of an adsorbate by finite differences in our DFT code (80 atoms): 886 s on 16 vCPUs (Intel Xeon)."]}